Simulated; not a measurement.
{"formula": "SrSO3", "space_group": "P2_1/m", "property": "refractive index and optical absorption", "method": {"name": "r²SCAN by independent particles, moved to HSE06's gap, without excitons, local fields, phonons or spin–orbit coupling", "program": "dft", "known_error": "In our tests on 54 crystals with direct gaps over 1.2 eV, it missed the refractive index measured below the gap by 3% on average, while Abbe numbers were about a quarter too high, and absorption near the edge was often only half the measured."}, "notes": ["Local fields, which are strong in a molecule or a molecular ion, would lower the index most along its bonds, and can halve the birefringence.", "Coordinates of k are in the reciprocal axes of the conventional cell.", "The remaining notes are on the crystal's structure and ground state.", "The gap in r²SCAN is typically 20 to 30% too narrow, by our tests."], "values": {"refractive_index_at_long_wavelengths": 1.74, "electronic_permittivity": 3.04, "refractive_index_at_589_nm": 1.76, "refractive_index_at_589_nm_by_polarisation": {"at 19° from c": 1.7, "along b": 1.79, "at 35° from a": 1.8}, "birefringence_at_long_wavelengths": 0.099, "birefringence_at_589_nm": 0.104, "abbe_number": 54, "onset_of_direct_absorption_at_1_per_μm_eV": 6.03, "onset_above_band_gap_eV": 0.06, "onset_of_direct_absorption_at_10_per_μm_eV": 6.5, "direct_absorption_at_589_nm_per_μm": 0, "efficiency_of_an_ideal_solar_cell_0.5_μm_thick_by_direct_absorption_percent": 0.0}, "structure": {"cell": {"a": 4.435, "b": 5.273, "c": 6.285, "beta": 105.89}, "sites": [["Sr", "2e", 0.1583, 0.25, 0.2776], ["S", "2e", 0.4237, 0.25, 0.8285], ["O", "2e", 0.7826, 0.25, 0.8745], ["O", "4f", 0.3164, 0.0212, 0.6758]], "relaxed_in": "r²SCAN", "starting_structure": "a calculated one from the Open Quantum Materials Database"}, "ground_state": {"method": "r²SCAN", "program": "dft", "energy_above_hull_meV_per_atom": 71, "magnetic_order": "none"}, "notes_on_the_results": {"notes": ["Every transition is moved up by 1.04 eV, which makes the least direct gap 5.98 eV, as in HSE06. That is also its band gap, to within 0.02 eV.", "The transition across r²SCAN's least direct gap, at a point near k = (0.5, 0.33, −0.5), is weak: its Kane energy 2|p|²/m is 0.38 eV, as a mean over polarisations. The first transition at that point whose mean Kane energy is 1 eV or more lies 1.44 eV higher.", "Some polarisation reaches 1 per μm at 5.98 eV, and at 6.61 eV all of them do, a spread of 0.62 eV. The first polarisation lies at 29° from a and the last at 20° from c, 84° apart.", "Up to 13 eV, the mean ε₂, smoothed, has peaks of 2.5 at 8.1 eV and 3.1 at 10.3 eV.", "The onsets share the error of HSE06's gap. In our tests on crystals other than halides to which it gave 4 to 6 eV, HSE06 missed 14 measured band gaps by 0.4 eV on average, nearly always too narrow, and 28 edges of absorption by as much, either way."]}, "run_times": {"this_property": ["HSE06 single point with band energies (10 atoms, 36 k-points, bands at 6 k-points): 15 s on 16 vCPUs (AMD EPYC).", "r²SCAN single point with independent-particle optics, 2 runs (10 atoms, 120 k-points): 15 s (1 k-point for the optics, 30 empty bands) and 2.0 min (41 empty bands) on 4 vCPUs (AMD EPYC).", "Together these used 13 vCPU-minutes."]}}